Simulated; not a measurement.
{"formula": "MnFe", "space_group": "Pmma", "property": "magnetic moments under pressure", "method": {"name": "r²SCAN, from cells of slightly less and more volume with the shape and atoms relaxed, at 0 K", "program": "dft", "known_error": "In our tests of r²SCAN on three strongly magnetic metals, the net moment's fall with pressure was within 12% of the measured one in two of them, but three times too small in YFe₂, and in 29 crystals whose d ln m/d ln V was 1 or more, another meta-GGA found no magnetic order in half, and typically differed by a factor of two in the rest."}, "notes": ["r²SCAN can give V, Cr or Mn moments that are too large, or that the real metal lacks, and may then make it far too soft. In one test, on ten metals in which a third or more of the atoms were of those elements and had at least 1 μB, three bulk moduli were 24 to 43% below the measured ones, and the rest within 18%.", "The remaining notes are on the crystal's structure and ground state.", "r²SCAN puts the magnetic metals Cr, Fe and Co too low in energy beside many of their compounds, so one that has been made can seem unstable, most of all where that element is among its competing phases.", "r²SCAN can give a metal moments that are too large, or that the real one lacks, and can choose the wrong order.", "r²SCAN's large moments on Mn made several metals' volumes over 5% too large in our tests."], "caution": "Some of these results are doubtful; see the notes after them.", "values": {"log_moment_slope_with_log_volume": 0.59, "hydrostatic_bulk_modulus_GPa": 106}, "structure": {"cell": {"a": 4.283, "b": 2.666, "c": 4.68}, "sites": [["Mn", "2e", 0.25, 0, 0.1474], ["Fe", "2f", 0.25, 0.5, 0.6319]], "relaxed_in": "r²SCAN", "starting_structure": "a calculated one from the Open Quantum Materials Database"}, "ground_state": {"method": "r²SCAN", "program": "dft", "energy_above_hull_meV_per_atom": 138, "magnetic_order": "antiferromagnetic"}, "notes_on_the_results": {"notes": ["With 2% less and more volume (steps of 0.02 in ln V), and the shape and atoms relaxed, in the same magnetic order, the pressure changes by +2.21 and −2.04 GPa, which is a bulk modulus of 106 GPa. Each 1% of volume changes a by 0.29%, b by 0.36% and c by 0.35%.", "The integral of the spin density's size, which is 3.42 μB per atom, changes by −1.19% when squeezed and by +1.15% when stretched, so d ln m/d ln V is 0.59.", "Its elastic constants didn't settle whether the structure is mechanically stable, and these results are for it with its symmetry kept.", "The remaining notes are on the crystal's structure and ground state.", "Another structure of this formula, one from the Materials Project in space group P4/mmm, lies 23 meV per atom below the crystal.", "Against the structure on which the magnetic orders were first compared, the lowest one's relaxation strains the crystal by up to 2.9% and shifts atoms by up to 0.12 Å."]}, "run_times": {"this_property": ["r²SCAN relaxation in a fixed cell, 6 runs (8 atoms, 832 k-points, spin-polarised): from 15 s (1 step) to 23 s (4 steps) on 16 vCPUs (AMD EPYC), summing to 1.9 min."]}}